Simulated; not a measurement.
{"material": "amorphous SiO₂/largely crystalline HfO₂ with an oxide layer of 50% Ra and 50% Th", "family": "dipole layers between amorphous silica and largely crystalline hafnia", "design": {"dopant": "Ra", "codopant": "Th", "share": 50}, "added_cations_1e14_per_cm2": {"Ra": 3.63, "Th": 3.63}, "method": "Learned potentials made this structure. NEP89 quenched the two films, and PET-MAD relaxed them, and then, with every mass set to 25 u, melted the middle of the stack at 5000 K, held it at 3200 K for 4.5 ps, cooled it to 1400 K in 9 ps and then to 100 K, and relaxed it. r²SCAN at 500 eV (PAW, Γ point, dipole correction) then relaxed it for up to 12 steps, towards 0.12 eV/Å. Atoms tagged 0 stayed where the potentials put them, and those tagged 2 moved as one body. The undoped stacks' and crystalline oxides' values were calculated beforehand in the DFT code, with the same PAW files. A threshold shift is the vacuum step of a blank, which is the same stack with a layer of HfO₂, less this stack's.", "check_against_measurements": "This method missed its check: for six elements, differences between mean shifts were 0.32 V off, where 0.25 was allowed and predicting no change gives 0.44. That supports a large change's direction, and not its size. The other quantities are unchecked. No measured shift was compared for Ra. No measured shift was compared for Th.", "limits": "There is no silicon channel, gate metal or fixed charge, and the layer was put at the interface by hand. The potentials have no explicit long-range electrostatics. PET-MAD's energies favour large dipoles more than r²SCAN's do, so it probably exaggerates differences between layers. The slab's free faces can set its gap. The melt's height is fixed by an assumed volume for each oxide, which the added thickness mostly repeats.", "note": "This is one small glass. Its step scatters from glass to glass by 0.6 to 1.2 V, depending on the layer, so only the mean of many is a prediction. A state's shares are as the DFT code divides it among the atoms, and another division would give other shares.", "zero_of_the_shifts": "The blank only adds HfO₂ to HfO₂, which should shift nothing, yet its vacuum step lies 0.26 ± 0.05 V from that of the stack with no layer, for an unknown cause. So the zero of these shifts is unsure by about that much, and those from the blank were mostly more negative than the measured ones.", "threshold_shift_of_all_cells_V": {"mean": -0.759, "standard_error": 0.076, "cells": 128, "mean_from_the_stack_with_no_layer": -0.494}, "r2SCAN": {"vacuum_step_hafnia_less_silica_eV": 0.471, "slab_gap_eV": 2.738, "highest_filled_state_shares": {"Si": 0.0, "O": 0.95, "Hf": 0.04, "Th": 0.0, "Ra": 0.01}, "lowest_empty_state_shares": {"Si": 0.43, "O": 0.56, "Hf": 0.0, "Th": 0.0, "Ra": 0.0}, "threshold_shift_V": -2.323, "largest_force_left_eV_per_angstrom": 0.444, "dopants": {"Ra": {"effective_coordination_number": 6.53, "oxygen_bond_angstrom": 2.826, "share_of_its_oxygens_on_Si": 0.42, "share_of_its_oxygens_on_Hf": 0.81}, "Th": {"effective_coordination_number": 5.3, "oxygen_bond_angstrom": 2.312, "share_of_its_oxygens_on_Si": 0.73, "share_of_its_oxygens_on_Hf": 0.36}}, "Si_O_Si_bridges": 37, "oxygens_on_one_Si": 21, "O_O_bonds": 0}, "structure_from_the_learned_potentials": {"cell_angstrom": [10.5, 10.5, 30.0], "elements": "Si Si Si O O O O O Si O O O O O O O O O Si O Si O O O Si O O O O O Si O Si O O Si Si O Si Si Si O O O Si O O O Si O O Si O Si Si O O O O O O O O Si O O O Si Si O Si Si Hf O O Hf Hf O Hf O O O O O O Hf O Hf O Hf Hf O O Hf Hf O O O O Hf O O Hf O O O O Hf Hf Hf O Hf O O O O O Hf O O O O O Hf O Hf Hf O Hf O O O Hf O Hf O O O O O Hf O O O O O O Th O O Ra Ra O Ra O O Th Th O O O O Ra Th", "tags": "10100011001001011011010010101011010110001111011001101101000110010101100012212221222112122222121212221112112111221111212111212122111122222121112111111111111111111111", "positions_angstrom": [[6.487, 7.968, 11.01], [5.356, 6.507, 5.838], [4.303, 1.134, 9.507], [4.18, 5.397, 5.677], [1.628, 4.806, 5.606], [1.114, 8.47, 7.772], [4.177, 2.63, 10.273], [7.581, 7.383, 13.739], [8.049, 5.33, 6.05], [6.78, 2.412, 8.503], [10.229, 8.038, 13.837], [6.089, 2.103, 5.986], [2.906, 4.525, 7.901], [5.258, 7.54, 14.957], [0.042, 10.028, 5.973], [6.89, 3.281, 10.832], [7.42, 6.665, 10.9], [6.75, 5.894, 5.245], [2.89, 5.602, 9.025], [7.551, 9.207, 11.256], [1.043, 8.726, 6.18], [5.496, 8.094, 9.709], [2.514, 9.02, 5.621], [9.442, 9.755, 8.306], [0.157, 2.055, 9.404], [4.476, 9.098, 7.524], [5.453, 7.869, 12.264], [7.927, 3.803, 6.558], [0.269, 5.354, 11.455], [8.487, 1.21, 6.755], [6.796, 3.844, 17.747], [0.94, 3.432, 9.724], [0.017, 8.71, 8.93], [9.519, 0.148, 14.097], [3.513, 2.834, 5.964], [1.347, 4.225, 11.127], [9.115, 3.361, 13.542], [0.571, 7.324, 5.52], [4.574, 1.642, 6.337], [4.758, 7.742, 8.358], [7.863, 3.287, 9.522], [0.691, 1.007, 10.5], [5.694, 0.814, 10.353], [5.618, 1.967, 12.648], [0.358, 5.767, 5.958], [9.057, 2.195, 9.62], [0.896, 9.02, 10.25], [5.62, 6.753, 7.421], [9.351, 6.058, 8.484], [2.613, 5.236, 10.498], [8.671, 4.722, 9.272], [4.083, 9.208, 5.943], [1.881, 3.298, 12.302], [10.206, 9.293, 14.867], [9.804, 0.37, 7.177], [9.734, 7.334, 9.385], [4.896, 7.964, 5.219], [0.142, 5.61, 7.579], [4.504, 1.344, 7.942], [8.897, 4.949, 13.467], [1.18, 9.802, 15.353], [0.369, 1.413, 7.882], [4.37, 0.25, 5.52], [6.121, 8.121, 13.745], [9.456, 5.36, 5.223], [3.081, 0.109, 9.778], [3.315, 7.041, 8.524], [1.785, 10.324, 10.728], [5.567, 2.33, 11.111], [8.207, 6.273, 7.37], [3.06, 4.377, 6.278], [7.349, 2.369, 6.967], [1.945, 7.322, 19.017], [9.93, 5.094, 24.725], [6.434, 7.901, 24.78], [8.162, 0.228, 20.614], [1.184, 9.052, 24.349], [9.932, 10.344, 24.726], [8.181, 3.802, 24.354], [9.988, 1.085, 21.19], [1.182, 7.582, 22.959], [1.181, 5.058, 22.767], [2.931, 5.094, 24.72], [6.494, 8.654, 17.626], [4.884, 7.652, 19.765], [2.932, 1.219, 23.25], [6.947, 1.833, 20.987], [8.184, 9.051, 24.354], [6.429, 2.652, 24.781], [6.431, 1.215, 23.256], [1.182, 3.802, 24.349], [8.18, 2.331, 22.967], [2.002, 3.251, 19.936], [2.933, 6.468, 23.251], [7.616, 3.813, 21.017], [4.69, 10.308, 22.768], [4.495, 10.379, 16.473], [2.933, 7.904, 24.776], [4.688, 5.059, 22.769], [4.682, 3.802, 24.351], [7.469, 4.361, 19.123], [2.711, 6.119, 21.058], [6.171, 0.127, 17.654], [8.183, 7.581, 22.965], [7.048, 0.775, 15.972], [6.462, 5.795, 21.155], [8.181, 5.055, 22.77], [1.126, 10.364, 20.631], [9.953, 9.798, 17.952], [2.551, 0.05, 16.797], [4.685, 7.583, 22.962], [9.93, 1.216, 23.253], [10.172, 1.092, 16.9], [10.082, 6.376, 21.224], [2.936, 0.903, 21.068], [4.803, 0.28, 19.276], [8.181, 10.306, 22.771], [8.675, 1.819, 15.888], [6.432, 5.092, 24.728], [9.784, 9.42, 20.034], [0.264, 7.967, 18.122], [4.836, 3.712, 20.086], [1.18, 10.308, 22.767], [3.693, 2.186, 19.597], [9.935, 7.904, 24.777], [4.628, 9.401, 20.686], [4.686, 9.052, 24.351], [1.18, 2.331, 22.96], [0.758, 4.749, 20.739], [9.271, 8.965, 16.157], [6.652, 9.402, 20.808], [0.822, 5.589, 18.943], [6.434, 6.466, 23.254], [4.683, 2.333, 22.961], [9.931, 6.467, 23.252], [6.433, 10.342, 24.73], [2.934, 10.345, 24.719], [8.142, 3.497, 16.807], [2.93, 2.654, 24.775], [2.434, 8.796, 20.441], [4.509, 5.637, 20.36], [9.522, 3.743, 20.684], [9.932, 2.654, 24.778], [3.506, 5.953, 18.47], [6.4, 9.741, 13.79], [9.602, 2.401, 12.341], [10.17, 3.012, 14.787], [4.782, 7.359, 17.139], [5.912, 2.477, 17.802], [3.057, 1.872, 17.732], [8.497, 6.313, 15.875], [1.017, 3.415, 17.481], [8.096, 0.217, 18.565], [4.917, 2.394, 15.193], [2.453, 1.58, 15.228], [1.286, 0.058, 18.585], [1.143, 1.452, 13.499], [7.61, 0.517, 12.621], [7.786, 2.54, 14.078], [2.121, 10.327, 12.268], [6.125, 5.19, 17.07], [2.864, 8.487, 17.522], [8.198, 7.201, 19.753], [9.235, 6.813, 12.172]]}, "structure_after_r2SCAN": {"cell_angstrom": [10.5, 10.5, 30.0], "elements": "Si Si Si O O O O O Si O O O O O O O O O Si O Si O O O Si O O O O O Si O Si O O Si Si O Si Si Si O O O Si O O O Si O O Si O Si Si O O O O O O O O Si O O O Si Si O Si Si Hf O O Hf Hf O Hf O O O O O O Hf O Hf O Hf Hf O O Hf Hf O O O O Hf O O Hf O O O O Hf Hf Hf O Hf O O O O O Hf O O O O O Hf O Hf Hf O Hf O O O Hf O Hf O O O O O Hf O O O O O O Th O O Ra Ra O Ra O O Th Th O O O O Ra Th", "tags": "10100011001001011011010010101011010110001111011001101101000110010101100012212221222112122222121212221112112111221111212111212122111122222121112111111111111111111111", "positions_angstrom": [[6.331, 7.879, 11.09], [5.356, 6.507, 5.838], [4.275, 1.138, 9.515], [4.18, 5.397, 5.677], [1.628, 4.806, 5.606], [1.114, 8.47, 7.772], [4.204, 2.602, 10.329], [7.277, 7.287, 13.803], [8.049, 5.33, 6.05], [6.78, 2.412, 8.503], [10.139, 7.902, 14.022], [6.089, 2.103, 5.986], [2.906, 4.525, 7.901], [4.792, 6.906, 14.816], [0.042, 10.028, 5.973], [6.846, 3.264, 10.84], [7.361, 6.658, 10.868], [6.75, 5.894, 5.245], [2.84, 5.616, 9.022], [7.248, 9.123, 11.623], [1.043, 8.726, 6.18], [5.469, 8.113, 9.711], [2.514, 9.02, 5.621], [9.442, 9.755, 8.306], [0.128, 2.081, 9.394], [4.476, 9.098, 7.524], [5.198, 7.481, 12.193], [7.927, 3.803, 6.558], [0.079, 5.416, 11.382], [8.487, 1.21, 6.755], [6.838, 4.061, 17.672], [0.869, 3.483, 9.69], [0.017, 8.71, 8.93], [9.497, -0.042, 13.78], [3.513, 2.834, 5.964], [1.188, 4.303, 11.115], [8.905, 3.403, 13.683], [0.571, 7.324, 5.52], [4.574, 1.642, 6.337], [4.758, 7.742, 8.358], [7.842, 3.279, 9.553], [0.658, 1.061, 10.509], [5.661, 0.745, 10.304], [5.57, 1.843, 12.683], [0.358, 5.767, 5.958], [9.039, 2.202, 9.582], [0.879, 9.063, 10.242], [5.62, 6.753, 7.421], [9.351, 6.058, 8.484], [2.456, 5.308, 10.481], [8.632, 4.719, 9.245], [4.083, 9.208, 5.943], [1.726, 3.392, 12.298], [10.101, 9.315, 14.815], [9.804, 0.37, 7.177], [9.723, 7.347, 9.355], [4.896, 7.964, 5.219], [0.142, 5.61, 7.579], [4.504, 1.344, 7.942], [8.802, 5.004, 13.607], [1.0, 9.898, 15.395], [0.369, 1.413, 7.882], [4.37, 0.25, 5.52], [5.686, 7.706, 13.746], [9.456, 5.36, 5.223], [3.021, 0.144, 9.767], [3.315, 7.041, 8.524], [1.745, 10.372, 10.758], [5.612, 2.205, 11.14], [8.207, 6.273, 7.37], [3.06, 4.377, 6.278], [7.349, 2.369, 6.967], [1.69, 7.406, 18.838], [9.654, 4.988, 24.721], [6.158, 7.795, 24.777], [7.898, 0.239, 20.528], [0.908, 8.946, 24.346], [9.656, 10.238, 24.722], [7.905, 3.695, 24.35], [9.708, 1.011, 21.197], [0.906, 7.476, 22.955], [0.905, 4.951, 22.763], [2.655, 4.988, 24.717], [6.276, 8.633, 17.425], [4.628, 7.65, 19.707], [2.656, 1.112, 23.247], [6.723, 1.842, 20.912], [7.908, 8.945, 24.35], [6.153, 2.545, 24.778], [6.155, 1.109, 23.252], [0.906, 3.696, 24.345], [7.904, 2.224, 22.964], [1.645, 3.178, 19.906], [2.657, 6.362, 23.247], [7.435, 3.782, 21.034], [4.415, 10.201, 22.764], [4.338, 10.596, 16.292], [2.657, 7.798, 24.772], [4.412, 4.952, 22.765], [4.407, 3.696, 24.347], [7.071, 4.461, 19.208], [2.481, 6.015, 21.065], [5.973, 0.071, 17.431], [7.907, 7.475, 22.961], [7.007, 0.616, 15.697], [6.154, 5.779, 21.189], [7.905, 4.948, 22.767], [0.856, 10.339, 20.589], [9.767, 9.933, 17.848], [2.424, 0.212, 16.725], [4.409, 7.476, 22.959], [9.654, 1.11, 23.25], [9.874, 1.284, 16.961], [9.76, 6.291, 21.231], [2.716, 0.786, 21.049], [4.605, 0.278, 19.114], [7.906, 10.199, 22.767], [8.317, 2.119, 16.173], [6.156, 4.986, 24.724], [9.55, 9.451, 19.892], [0.047, 8.042, 17.883], [4.481, 3.717, 19.874], [0.905, 10.201, 22.763], [3.319, 2.18, 19.597], [9.659, 7.797, 24.773], [4.369, 9.439, 20.572], [4.41, 8.946, 24.348], [0.904, 2.225, 22.956], [0.511, 4.772, 20.685], [9.047, 9.201, 16.039], [6.366, 9.452, 20.772], [0.586, 5.678, 18.926], [6.158, 6.359, 23.251], [4.407, 2.226, 22.958], [9.656, 6.36, 23.249], [6.157, 10.236, 24.726], [2.658, 10.238, 24.716], [8.361, 3.995, 16.996], [2.654, 2.548, 24.771], [2.111, 8.746, 20.35], [4.266, 5.63, 20.331], [9.29, 3.682, 20.62], [9.657, 2.547, 24.774], [3.234, 5.983, 18.339], [5.647, 9.319, 14.005], [9.449, 2.542, 12.45], [9.937, 2.98, 14.917], [4.556, 7.264, 17.041], [6.352, 2.528, 17.323], [2.957, 2.002, 17.68], [8.53, 6.585, 16.05], [0.902, 3.615, 17.273], [7.836, 0.262, 18.472], [4.644, 2.822, 15.129], [2.206, 1.726, 15.207], [1.116, 0.136, 18.546], [0.873, 1.532, 13.472], [7.152, 0.184, 13.378], [7.545, 2.713, 14.3], [2.034, 10.404, 12.303], [5.967, 5.233, 16.967], [2.738, 8.563, 17.414], [7.874, 7.245, 19.8], [9.042, 6.812, 12.306]]}, "run_times": ["melt and quench of 2 cells with the learned potential PET-MAD, 64 runs (164 atoms): 2,146 to 8,077 s each on 4 vCPUs (AMD EPYC, Intel Xeon).", "r²SCAN relaxation, 128 runs (164 atoms): 296 to 2,464 s each on 16 vCPUs (AMD EPYC, Intel Xeon).", "HSE06 single point, 4 runs (164 atoms): 992 to 1,272 s each on 16 vCPUs (Intel Xeon)."]}